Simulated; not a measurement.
{"formula": "BaMnSi", "space_group": "Cmcm", "property": "band gap", "method": {"name": "HSE06, without phonons or spin–orbit coupling", "program": "dft", "known_error": "In our tests HSE06 closed several narrow gaps, of up to 0.3 eV, and an optical one of 0.75 eV. A zero can also be false where the real crystal has a lower symmetry."}, "notes": ["The remaining notes are on the crystal's structure and ground state.", "r²SCAN+rVV10 can give a metal moments that are too large, or that the real one lacks, and can choose the wrong order.", "r²SCAN's large moments on Mn made several metals' volumes over 5% too large in our tests."], "structure": {"cell": {"a": 4.262, "b": 19.686, "c": 4.29}, "sites": [["Ba", "4c", 0, 0.1096, 0.25], ["Mn", "4c", 0, 0.7498, 0.25], ["Si", "4c", 0, 0.3171, 0.25]], "relaxed_in": "r²SCAN+rVV10", "starting_structure": "a calculated one from the Alexandria database"}, "values": {"band_gap_eV": 0.0}, "ground_state": {"method": "r²SCAN+rVV10", "program": "dft", "energy_above_hull_meV_per_atom": 34, "band_gap_eV": 0.0, "magnetic_order": "antiferromagnetic"}, "notes_on_the_results": {"notes": ["The remaining notes are on the crystal's structure and ground state.", "The crystal lies 34 meV per atom above another structure of this formula, one from our own calculations in space group P4/nmm."]}, "run_times": {"this_property": ["HSE06 single point with band energies (6 atoms, 100 k-points, bands at 9 k-points, spin-polarised): 58 s on 16 vCPUs (Intel Xeon).", "HSE06 single point (6 atoms, 100 k-points, spin-polarised): 46 s on 16 vCPUs (Intel Xeon).", "Together these used 28 vCPU-minutes."]}}